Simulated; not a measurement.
{"material": "amorphous Nb₄₇Ti₃₈Si₁₅ oxide", "family": "optical oxide films and glasses", "design": {"base": "Nb", "second": "Ti", "second_percent": 38, "third": "Si", "third_percent": 15, "fourth": null, "fourth_percent": 0}, "nominal_atomic_percent": {"Nb": 14.53, "O": 69.09, "Si": 4.64, "Ti": 11.75}, "method": "One cell of this glass, which learned potentials quenched from the melt and DFT then relaxed. One cell's values scatter about the glass's. Springs kept the hot anions from pairing. So fast a quench leaves more disorder than a real glass has, and the composition may really crystallise or unmix. VASP then calculated the cells in r²SCAN+rVV10 at one k-point, without spin. A cell counts as relaxed if no force is over 0.15 eV/Å. A learned potential proposes how the ions follow a strain or a field, and directions in which it slides are pinned. That can leave one cell's modulus a fifth too high. The moduli are Voigt's averages, an upper bound. Neighbours are counted within 1.32 times the cation's usual distance to its three nearest anions, and their means are over the cations. The mean bond length averages each kind of bond's median. The formation energy is from the elements' crystals and molecules, whose runs had their own cutoff and k-meshes, with no correction. The electrons' responses are plain r²SCAN's. The spectrum is of independent electrons on a finer mesh, with the empty bands raised by HSE06's shift. Tauc's line is fitted where α is 30,000 to 200,000 per cm, and no gap is given where it ends well below the cells' lowest transitions. The index is at 633 nm, from ε∞ in a finite field, with that spectrum's dispersion.", "check_against_measurements": {"summary": "Against measurements on dense films and bulk glasses of oxides and oxynitrides, this method's mean error, and its root-mean-square error in a change, were: density 1% low and 5% (45 cases); Young's modulus 18% low and 21% (29 cases); index 1% high and 3% (34 cases); dielectric constant κ 3% low and 37% (76 cases); Tauc gap 13% low and 23% (31 cases, and 1 with no value). Over amorphous materials of all sorts, they were 1% high and 2% for 50 bond lengths, and 1% high and 13% for 53 coordination numbers. No formation energy or thermal conductivity was compared.", "properties": {"density": {"bar": "met", "least_change_taken_as_resolved": "12%"}, "Young's modulus": {"bar": "missed, with an error in a change of 21% (23% among films), against a bar of 11% and 64% for predicting no change", "least_change_taken_as_resolved": "26%"}, "refractive index": {"bar": "missed, with an error in a change of 4.1% among films, against a bar of 3.5% and 19% for predicting no change", "least_change_taken_as_resolved": "7%"}, "dielectric constant κ": {"bar": "missed, with an error in a change of 37% (45% among films), against a bar of 15% and 90% for predicting no change", "least_change_taken_as_resolved": "57%"}, "Tauc gap": {"bar": "missed, with an error in a change of 23%, against a bar of 9% and 39% for predicting no change", "least_change_taken_as_resolved": "26%"}, "mean bond length": {"bar": "missed, with an error in a change of 2.7% among films, against a bar of 2% and 22% for predicting no change", "least_change_taken_as_resolved": "4%"}, "mean coordination number": {"bar": "missed, with an error in a change of 13% (15% among films), against a bar of 10% and 69% for predicting no change", "least_change_taken_as_resolved": "17%"}}}, "atoms_in_the_cell": {"Nb": 14, "O": 67, "Si": 4, "Ti": 12}, "density_g_per_cm3": 3.996, "youngs_modulus_gpa": 89.134, "mean_coordination": 5.167, "mean_bond_length_angstrom": 1.889, "formation_energy_ev_per_atom": -3.019, "bulk_modulus_gpa": 64.715, "shear_modulus_gpa": 35.08, "failures": [], "structure_from_the_learned_potential": {"cubic_cell_side_angstrom": 10.833, "positions_angstrom": {"Nb": [[7.625, 3.001, 7.494], [3.499, 10.65, 2.984], [7.42, 6.409, 8.933], [0.494, 9.386, 1.523], [4.807, 2.168, 9.564], [7.225, 5.902, 3.191], [4.974, 7.309, 6.278], [1.328, 5.85, 2.878], [1.726, 5.306, 9.981], [4.675, 5.536, 0.427], [10.671, 3.942, 7.999], [6.408, 0.026, 0.456], [7.085, 10.324, 5.778], [2.133, 2.544, 4.342]], "O": [[4.001, 8.84, 3.296], [8.086, 5.598, 4.824], [3.289, 1.821, 8.59], [3.374, 6.174, 9.999], [9.678, 8.721, 0.74], [10.16, 0.405, 1.118], [8.338, 10.493, 4.501], [8.212, 7.259, 2.543], [1.988, 4.137, 3.17], [2.58, 0.434, 4.439], [3.868, 1.842, 0.394], [5.259, 0.275, 2.134], [0.889, 2.066, 2.382], [9.242, 1.802, 3.328], [5.967, 2.617, 3.681], [3.378, 1.985, 2.707], [5.704, 0.796, 5.578], [4.945, 4.072, 1.627], [3.487, 6.245, 6.625], [7.855, 8.316, 9.621], [10.405, 0.224, 8.992], [9.176, 2.599, 8.85], [2.708, 6.507, 4.23], [1.507, 8.471, 5.809], [1.048, 7.757, 2.146], [1.164, 1.65, 10.382], [4.831, 3.976, 9.897], [0.675, 2.297, 7.619], [0.213, 5.775, 6.979], [0.457, 2.064, 4.981], [2.139, 4.026, 0.481], [9.605, 2.762, 0.832], [5.632, 6.491, 2.073], [5.426, 6.443, 4.539], [3.841, 2.62, 5.277], [9.219, 4.129, 6.777], [7.317, 4.577, 8.621], [10.467, 10.597, 5.981], [8.586, 6.657, 7.511], [7.951, 10.0, 7.438], [3.963, 8.897, 6.634], [6.433, 1.954, 8.507], [10.688, 5.323, 1.671], [0.055, 9.884, 3.334], [1.194, 9.407, 10.488], [6.874, 9.149, 1.122], [5.241, 10.818, 9.959], [6.033, 6.436, 10.419], [8.545, 6.119, 10.685], [7.951, 4.621, 2.06], [0.291, 5.952, 4.428], [1.793, 4.515, 8.356], [2.22, 10.511, 1.694], [6.298, 8.711, 5.507], [8.156, 0.169, 10.184], [3.191, 6.261, 1.759], [6.259, 3.35, 6.195], [10.354, 8.555, 8.531], [9.544, 7.907, 5.351], [8.377, 1.651, 6.252], [2.031, 10.523, 7.525], [1.895, 4.083, 5.66], [0.706, 6.876, 10.174], [2.094, 8.08, 8.335], [6.45, 1.964, 0.625], [10.524, 4.513, 9.811], [5.947, 6.936, 7.766]], "Si": [[5.424, 2.369, 5.191], [0.874, 8.28, 9.383], [2.404, 9.029, 7.055], [10.163, 1.749, 2.042]], "Ti": [[9.637, 1.145, 5.035], [8.951, 9.656, 8.853], [1.813, 5.778, 5.882], [1.522, 1.057, 8.581], [5.204, 2.359, 2.039], [4.163, 7.031, 3.167], [8.137, 7.904, 0.71], [9.458, 6.219, 5.939], [2.161, 2.263, 0.954], [9.632, 1.31, 10.18], [10.809, 9.171, 5.028], [9.355, 4.685, 0.739]]}}, "structure_relaxed_by_dft": {"cubic_cell_side_angstrom": 10.833, "positions_angstrom": {"Nb": [[7.643, 2.997, 7.481], [3.491, 10.667, 3.004], [7.446, 6.41, 8.89], [0.486, 9.417, 1.542], [4.821, 2.163, 9.547], [7.191, 5.84, 3.158], [4.98, 7.313, 6.279], [1.31, 5.857, 2.869], [1.74, 5.293, 9.981], [4.689, 5.544, 0.412], [10.698, 3.948, 7.969], [6.408, 0.031, 0.475], [7.087, 10.336, 5.785], [2.128, 2.56, 4.345]], "O": [[3.973, 8.849, 3.307], [8.079, 5.596, 4.783], [3.293, 1.812, 8.594], [3.382, 6.184, 10.003], [9.676, 8.716, 0.762], [10.175, 0.406, 1.118], [8.328, 10.49, 4.494], [8.177, 7.202, 2.515], [1.98, 4.147, 3.18], [2.565, 0.447, 4.456], [3.899, 1.865, 0.407], [5.244, 0.286, 2.133], [0.891, 2.078, 2.384], [9.232, 1.815, 3.316], [5.957, 2.645, 3.688], [3.378, 1.991, 2.714], [5.701, 0.809, 5.571], [4.947, 4.087, 1.632], [3.492, 6.246, 6.635], [7.852, 8.314, 9.621], [10.423, 0.222, 8.994], [9.187, 2.591, 8.837], [2.685, 6.51, 4.242], [1.48, 8.43, 5.839], [1.035, 7.79, 2.201], [1.186, 1.642, 10.384], [4.843, 3.973, 9.897], [0.685, 2.29, 7.616], [0.207, 5.785, 6.986], [0.444, 2.064, 4.987], [2.148, 4.016, 0.481], [9.625, 2.759, 0.806], [5.604, 6.499, 2.081], [5.393, 6.443, 4.544], [3.829, 2.649, 5.283], [9.233, 4.114, 6.746], [7.344, 4.564, 8.615], [10.458, 10.584, 5.999], [8.611, 6.633, 7.489], [7.959, 10.002, 7.442], [3.948, 8.891, 6.624], [6.449, 1.942, 8.509], [10.684, 5.315, 1.668], [0.048, 9.948, 3.361], [1.197, 9.406, 10.514], [6.889, 9.16, 1.138], [5.24, 0.005, 9.972], [6.072, 6.426, 10.446], [8.586, 6.128, 10.647], [7.934, 4.592, 1.983], [0.262, 5.955, 4.435], [1.81, 4.526, 8.334], [2.208, 10.535, 1.708], [6.287, 8.721, 5.525], [8.167, 0.163, 10.185], [3.154, 6.254, 1.769], [6.256, 3.36, 6.206], [10.361, 8.542, 8.559], [9.521, 7.915, 5.337], [8.375, 1.625, 6.247], [2.015, 10.509, 7.522], [1.866, 4.094, 5.66], [0.721, 6.865, 10.21], [2.104, 8.071, 8.363], [6.495, 1.961, 0.65], [10.549, 4.503, 9.786], [5.948, 6.945, 7.786]], "Si": [[5.415, 2.385, 5.199], [0.882, 8.267, 9.412], [2.394, 9.009, 7.066], [10.164, 1.76, 2.034]], "Ti": [[9.647, 1.131, 5.021], [8.955, 9.646, 8.862], [1.815, 5.794, 5.911], [1.522, 1.043, 8.586], [5.218, 2.373, 2.036], [4.131, 7.036, 3.174], [8.132, 7.902, 0.703], [9.483, 6.209, 5.869], [2.18, 2.249, 0.962], [9.629, 1.311, 10.163], [10.804, 9.171, 5.03], [9.354, 4.687, 0.703]]}}, "run_times": ["melt and quench on the learned potential PET-MAD-S 1.6 (with VASP's single points, to correct its pressure), 6 runs (97 to 104 atoms): 3,859 to 7,152 s each on 4 vCPUs (AMD EPYC, Intel Xeon).", "r²SCAN+rVV10 relaxation in VASP, 6 runs (97 to 104 atoms): 317 to 1,439 s each on 16 vCPUs (AMD EPYC, Intel Xeon).", "r²SCAN response to a field in VASP, 4 runs (97 to 104 atoms): 2,032 to 3,286 s each on 16 vCPUs (AMD EPYC, Intel Xeon).", "r²SCAN response to a field in VASP (again, by damped steps, as the Born charges had missed their sum rule) (100 atoms): 5,256 s on 16 vCPUs (AMD EPYC).", "r²SCAN+rVV10 force constants in VASP, 4 runs (97 to 104 atoms): 764 to 1,082 s each on 16 vCPUs (AMD EPYC, Intel Xeon).", "r²SCAN+rVV10 elastic constants in VASP, 5 runs (97 to 104 atoms): 953 to 1,919 s each on 16 vCPUs (AMD EPYC, Intel Xeon).", "HSE06 levels in VASP, 4 runs (97 to 104 atoms): 242 to 351 s each on 16 vCPUs (AMD EPYC).", "r²SCAN optical spectrum in VASP, 4 runs (97 to 104 atoms): 615 to 704 s each on 16 vCPUs (AMD EPYC, Intel Xeon).", "r²SCAN+rVV10 elastic constants in VASP, with no result: 2,168 s on 16 vCPUs (AMD EPYC)."]}